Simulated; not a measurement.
{"material": "amorphous SiO₂/largely crystalline HfO₂ with an oxide layer of P", "family": "dipole layers between amorphous silica and largely crystalline hafnia", "design": {"dopant": "P", "codopant": null, "share": 50}, "added_cations_1e14_per_cm2": {"P": 7.26}, "method": "Learned potentials made this structure. NEP89 quenched the two films, and PET-MAD relaxed them, and then, with every mass set to 25 u, melted the middle of the stack at 5000 K, held it at 3200 K for 4.5 ps, cooled it to 1400 K in 9 ps and then to 100 K, and relaxed it. r²SCAN at 500 eV (PAW, Γ point, dipole correction) then relaxed it for up to 12 steps, towards 0.12 eV/Å. Atoms tagged 0 stayed where the potentials put them, and those tagged 2 moved as one body. The undoped stacks' and crystalline oxides' values were calculated beforehand in the DFT code, with the same PAW files. A threshold shift is the vacuum step of a blank, which is the same stack with a layer of HfO₂, less this stack's. In trials with P alone, no chain of bonds joined the silica to the hafnia in 3 of 16 cells. The shift of such a cell is that of two separate faces with the oxide between them, and not of a bonded gate stack.", "check_against_measurements": "This method missed its check: for six elements, differences between mean shifts were 0.32 V off, where 0.25 was allowed and predicting no change gives 0.44. That supports a large change's direction, and not its size. The other quantities are unchecked. No measured shift was compared for P.", "limits": "There is no silicon channel, gate metal or fixed charge, and the layer was put at the interface by hand. The potentials have no explicit long-range electrostatics. PET-MAD's energies favour large dipoles more than r²SCAN's do, so it probably exaggerates differences between layers. The slab's free faces can set its gap. The melt's height is fixed by an assumed volume for each oxide, which the added thickness mostly repeats.", "note": "This is one small glass. Its step scatters from glass to glass by 0.6 to 1.2 V, depending on the layer, so only the mean of many is a prediction. A state's shares are as the DFT code divides it among the atoms, and another division would give other shares.", "zero_of_the_shifts": "The blank only adds HfO₂ to HfO₂, which should shift nothing, yet its vacuum step lies 0.26 ± 0.05 V from that of the stack with no layer, for an unknown cause. So the zero of these shifts is unsure by about that much, and those from the blank were mostly more negative than the measured ones.", "threshold_shift_of_all_cells_V": {"mean": -0.386, "standard_error": 0.126, "cells": 123, "mean_from_the_stack_with_no_layer": -0.117}, "r2SCAN": {"vacuum_step_hafnia_less_silica_eV": -1.868, "slab_gap_eV": 3.533, "highest_filled_state_shares": {"O": 0.95, "Si": 0.05, "Hf": 0.0, "P": 0.0}, "lowest_empty_state_shares": {"O": 0.4, "Si": 0.0, "Hf": 0.6, "P": 0.0}, "threshold_shift_V": 0.284, "largest_force_left_eV_per_angstrom": 0.225, "dopants": {"P": {"effective_coordination_number": 3.75, "oxygen_bond_angstrom": 1.532, "share_of_its_oxygens_on_Si": 0.07, "share_of_its_oxygens_on_Hf": 0.71}}, "Si_O_Si_bridges": 46, "oxygens_on_one_Si": 3, "O_O_bonds": 0}, "structure_from_the_learned_potentials": {"cell_angstrom": [10.5, 10.5, 30.0], "elements": "O O Si O O O O Si O O O Si O O O Si O Si Si O O O O O O O Si O Si Si O O O Si O O Si O Si O Si O O O O Si O O Si O Si O O O O Si O O Si O O Si Si O O Si Si O Si Si O O O Hf O Hf O Hf Hf Hf Hf Hf O O O O O Hf O O O O O O O Hf O Hf O Hf O Hf O O Hf O Hf O Hf O O O Hf O O O O Hf O O O O O Hf O Hf Hf O O O Hf O Hf O O O O Hf O Hf O O O O O O O O P O P O P P O O P O O O O O O O O P O P O O O P", "tags": "0111011001111001111101001101100101010000011001100000110001111011000011011112221212222212111212112221222111221211112221221212112112111111222221211111111111111111111111111111", "positions_angstrom": [[8.967, 6.445, 8.07], [9.742, 0.126, 12.508], [1.219, 3.341, 11.827], [4.996, 6.734, 9.684], [9.405, 0.626, 7.956], [8.169, 5.98, 12.193], [9.163, 4.835, 10.135], [9.169, 3.607, 6.201], [5.308, 5.463, 5.242], [5.405, 2.898, 12.674], [8.122, 8.742, 12.28], [7.528, 7.364, 11.695], [2.898, 7.34, 11.274], [7.286, 8.563, 7.834], [1.901, 3.538, 7.483], [0.63, 0.348, 11.723], [8.316, 10.461, 10.276], [1.91, 4.304, 8.929], [9.601, 10.315, 9.309], [3.023, 9.504, 9.72], [4.008, 9.13, 7.323], [4.636, 3.654, 8.506], [6.119, 5.39, 7.675], [0.86, 5.498, 8.743], [4.618, 7.735, 14.361], [7.173, 0.897, 12.35], [3.455, 10.267, 8.318], [7.958, 3.377, 12.022], [2.94, 8.976, 11.242], [6.698, 5.622, 6.123], [3.082, 10.198, 5.161], [0.393, 0.342, 10.111], [2.336, 0.606, 7.494], [8.278, 10.313, 11.898], [7.866, 4.524, 5.776], [3.814, 2.573, 10.711], [9.377, 0.523, 6.329], [7.292, 7.122, 5.767], [1.704, 3.716, 5.88], [3.676, 7.601, 5.027], [1.979, 0.696, 5.9], [1.704, 9.659, 12.008], [5.938, 7.485, 12.205], [3.804, 6.419, 7.207], [4.608, 0.813, 8.841], [4.069, 3.531, 12.007], [6.311, 2.323, 10.232], [8.884, 2.026, 5.877], [8.414, 7.812, 8.744], [9.402, 3.874, 7.786], [4.685, 5.792, 8.398], [0.396, 0.261, 5.752], [1.39, 3.45, 10.189], [2.576, 3.772, 12.614], [2.661, 4.949, 5.317], [9.754, 5.168, 8.691], [0.123, 4.007, 5.519], [1.124, 1.78, 12.195], [6.705, 2.372, 11.82], [4.474, 5.104, 11.705], [7.651, 7.442, 10.108], [7.172, 8.71, 6.2], [8.939, 4.614, 11.71], [3.156, 5.323, 9.436], [8.358, 9.813, 5.831], [4.127, 9.036, 5.706], [3.829, 6.07, 5.624], [2.122, 2.226, 5.324], [3.856, 6.181, 10.714], [4.859, 2.368, 9.446], [5.762, 9.239, 5.534], [9.729, 8.733, 8.966], [2.317, 1.06, 16.548], [7.369, 3.233, 19.635], [1.727, 2.23, 20.055], [3.868, 9.4, 23.438], [0.367, 5.519, 24.918], [2.115, 1.564, 24.541], [6.294, 8.409, 15.673], [7.364, 4.156, 23.448], [5.685, 5.696, 20.861], [2.117, 6.816, 24.546], [9.106, 5.566, 22.966], [7.368, 7.964, 24.973], [9.104, 0.316, 22.955], [0.366, 7.962, 24.969], [3.952, 9.386, 21.149], [0.366, 4.153, 23.443], [7.27, 9.675, 21.191], [5.176, 7.702, 19.628], [7.37, 1.711, 21.073], [5.619, 8.286, 23.157], [8.909, 6.207, 16.741], [2.115, 5.565, 22.963], [0.193, 7.049, 21.072], [9.106, 9.565, 17.093], [7.364, 2.711, 24.971], [7.366, 9.402, 23.438], [9.113, 3.04, 23.154], [9.091, 5.875, 20.882], [9.115, 8.286, 23.154], [0.365, 9.401, 23.44], [7.36, 0.269, 24.912], [0.3, 4.494, 21.264], [7.254, 8.45, 19.496], [0.38, 10.108, 21.227], [9.112, 1.565, 24.54], [5.614, 3.039, 23.157], [2.093, 0.322, 20.419], [5.617, 5.568, 22.964], [3.762, 1.407, 21.083], [0.394, 5.717, 18.254], [0.348, 3.669, 19.284], [5.498, 2.259, 19.55], [3.868, 0.266, 24.911], [2.118, 3.036, 23.151], [0.366, 2.709, 24.964], [9.074, 0.488, 20.779], [5.613, 0.316, 22.953], [3.866, 7.961, 24.968], [7.342, 4.425, 21.37], [2.116, 8.286, 23.154], [7.323, 6.974, 20.916], [5.618, 6.815, 24.551], [3.865, 6.861, 21.436], [3.623, 3.104, 19.842], [5.614, 1.562, 24.541], [8.939, 7.118, 19.064], [4.118, 4.322, 21.345], [0.358, 0.268, 24.911], [5.656, 0.711, 20.845], [8.948, 4.534, 19.34], [1.843, 6.054, 20.935], [8.726, 9.896, 19.057], [6.907, 2.523, 15.145], [9.51, 2.148, 19.85], [7.363, 5.519, 24.928], [9.115, 6.816, 24.55], [3.863, 2.708, 24.97], [3.866, 4.153, 23.445], [2.113, 0.314, 22.958], [2.236, 4.674, 19.548], [3.866, 5.518, 24.92], [2.532, 7.859, 19.719], [4.832, 1.034, 16.999], [8.591, 8.436, 15.389], [0.593, 2.59, 17.527], [7.482, 0.257, 16.244], [5.204, 8.483, 13.175], [10.426, 4.22, 12.28], [4.684, 10.232, 17.919], [10.442, 8.067, 17.358], [3.588, 2.079, 16.56], [0.919, 1.122, 17.313], [3.867, 2.602, 15.242], [10.378, 0.485, 16.374], [9.874, 6.738, 17.87], [7.275, 8.423, 17.477], [6.183, 9.437, 13.889], [5.971, 4.721, 19.222], [7.558, 2.332, 17.656], [7.098, 6.618, 15.128], [4.249, 9.29, 12.244], [3.435, 10.362, 18.74], [0.945, 0.256, 18.565], [3.871, 8.014, 20.402], [4.762, 9.086, 16.934], [7.232, 1.752, 16.323], [3.446, 2.959, 17.774], [5.869, 10.177, 18.945], [9.632, 6.323, 14.331], [8.642, 6.834, 15.256]]}, "structure_after_r2SCAN": {"cell_angstrom": [10.5, 10.5, 30.0], "elements": "O O Si O O O O Si O O O Si O O O Si O Si Si O O O O O O O Si O Si Si O O O Si O O Si O Si O Si O O O O Si O O Si O Si O O O O Si O O Si O O Si Si O O Si Si O Si Si O O O Hf O Hf O Hf Hf Hf Hf Hf O O O O O Hf O O O O O O O Hf O Hf O Hf O Hf O O Hf O Hf O Hf O O O Hf O O O O Hf O O O O O Hf O Hf Hf O O O Hf O Hf O O O O Hf O Hf O O O O O O O O P O P O P P O O P O O O O O O O O P O P O O O P", "tags": "0111011001111001111101001101100101010000011001100000110001111011000011011112221212222212111212112221222111221211112221221212112112111111222221211111111111111111111111111111", "positions_angstrom": [[8.967, 6.445, 8.07], [9.784, 0.087, 12.505], [1.246, 3.338, 11.839], [4.998, 6.742, 9.678], [9.405, 0.626, 7.956], [8.346, 6.102, 12.19], [9.182, 4.834, 10.142], [9.169, 3.607, 6.201], [5.308, 5.463, 5.242], [5.408, 2.916, 12.722], [8.027, 8.815, 12.316], [7.55, 7.408, 11.704], [2.896, 7.329, 11.259], [7.286, 8.563, 7.834], [1.901, 3.538, 7.483], [0.665, 0.335, 11.716], [8.333, 10.522, 10.303], [1.916, 4.308, 8.922], [9.602, 10.331, 9.319], [3.038, 9.498, 9.717], [4.008, 9.13, 7.323], [4.639, 3.647, 8.548], [6.119, 5.39, 7.675], [0.86, 5.498, 8.743], [4.31, 7.481, 14.162], [7.218, 0.957, 12.423], [3.455, 10.267, 8.318], [7.928, 3.472, 12.033], [2.975, 8.967, 11.233], [6.698, 5.622, 6.123], [3.082, 10.198, 5.161], [0.416, 0.327, 10.108], [2.336, 0.606, 7.494], [8.292, 10.361, 11.923], [7.866, 4.524, 5.776], [3.825, 2.524, 10.748], [9.377, 0.523, 6.329], [7.292, 7.122, 5.767], [1.704, 3.716, 5.88], [3.676, 7.601, 5.027], [1.979, 0.696, 5.9], [1.757, 9.664, 12.016], [5.96, 7.367, 12.23], [3.804, 6.419, 7.207], [4.608, 0.813, 8.841], [4.076, 3.514, 12.015], [6.309, 2.311, 10.279], [8.884, 2.026, 5.877], [8.414, 7.812, 8.744], [9.402, 3.874, 7.786], [4.685, 5.792, 8.398], [0.396, 0.261, 5.752], [1.436, 3.47, 10.207], [2.595, 3.755, 12.65], [2.661, 4.949, 5.317], [9.754, 5.168, 8.691], [0.123, 4.007, 5.519], [1.136, 1.777, 12.18], [6.715, 2.412, 11.858], [4.459, 5.075, 11.664], [7.644, 7.479, 10.115], [7.172, 8.71, 6.2], [8.976, 4.658, 11.731], [3.159, 5.335, 9.408], [8.358, 9.813, 5.831], [4.127, 9.036, 5.706], [3.829, 6.07, 5.624], [2.122, 2.226, 5.324], [3.857, 6.175, 10.692], [4.865, 2.35, 9.47], [5.762, 9.239, 5.534], [9.714, 8.743, 8.992], [1.374, 0.285, 16.716], [6.442, 2.304, 19.902], [0.809, 1.217, 20.131], [2.934, 8.459, 23.696], [-0.567, 4.578, 25.176], [1.182, 0.622, 24.8], [5.72, 7.884, 15.822], [6.43, 3.215, 23.706], [4.752, 4.766, 21.114], [1.183, 5.874, 24.804], [8.173, 4.625, 23.224], [6.435, 7.023, 25.231], [8.17, -0.626, 23.213], [-0.568, 7.02, 25.227], [3.038, 8.434, 21.378], [-0.568, 3.212, 23.702], [6.32, 8.747, 21.438], [4.225, 6.759, 19.839], [6.435, 0.795, 21.348], [4.685, 7.344, 23.415], [8.149, 5.401, 17.028], [1.181, 4.624, 23.221], [-0.748, 6.113, 21.407], [8.461, 8.771, 17.465], [6.43, 1.77, 25.229], [6.432, 8.461, 23.696], [8.179, 2.098, 23.412], [8.138, 4.954, 21.146], [8.182, 7.344, 23.412], [-0.569, 8.46, 23.698], [6.427, -0.672, 25.17], [-0.63, 3.556, 21.525], [6.341, 7.554, 19.697], [-0.524, 9.218, 21.41], [8.178, 0.624, 24.798], [4.681, 2.098, 23.415], [1.166, -0.671, 20.519], [4.684, 4.627, 23.223], [2.799, 0.406, 21.233], [-0.501, 4.84, 18.68], [-0.584, 2.744, 19.55], [4.59, 1.307, 19.792], [2.934, -0.675, 25.169], [1.184, 2.095, 23.41], [-0.567, 1.768, 25.222], [8.139, -0.412, 21.071], [4.68, -0.625, 23.211], [2.933, 7.019, 25.227], [6.41, 3.506, 21.629], [1.183, 7.345, 23.412], [6.374, 6.058, 21.149], [4.684, 5.874, 24.809], [2.927, 5.914, 21.672], [2.715, 2.156, 20.064], [4.68, 0.621, 24.799], [8.022, 6.225, 19.372], [3.213, 3.344, 21.602], [-0.576, -0.673, 25.169], [4.736, -0.235, 21.093], [8.011, 3.617, 19.605], [0.894, 5.123, 21.19], [7.82, 9.008, 19.379], [6.274, 1.646, 15.347], [8.595, 1.233, 20.132], [6.429, 4.578, 25.186], [8.181, 5.875, 24.808], [2.929, 1.767, 25.229], [2.932, 3.211, 23.703], [1.179, -0.628, 23.216], [1.316, 3.699, 19.85], [2.932, 4.577, 25.178], [1.576, 6.946, 19.993], [3.864, 0.145, 17.254], [8.095, 7.648, 15.708], [-0.365, 1.799, 17.718], [6.677, -0.609, 16.594], [5.125, 8.306, 13.176], [10.457, 4.223, 12.286], [3.767, 9.295, 18.081], [9.679, 7.205, 17.834], [2.706, 1.234, 16.774], [-0.061, 0.358, 17.373], [3.057, 1.739, 15.467], [9.393, -0.206, 16.4], [9.022, 5.884, 18.228], [6.564, 7.625, 17.692], [6.036, 9.104, 14.117], [5.029, 3.776, 19.491], [6.753, 1.495, 17.906], [6.4, 6.025, 15.35], [4.322, 9.227, 12.199], [2.455, 9.289, 18.828], [-0.157, -0.66, 18.54], [2.94, 7.067, 20.634], [4.024, 8.225, 17.042], [6.536, 0.908, 16.556], [2.547, 2.113, 17.987], [4.896, 9.248, 19.175], [8.853, 5.38, 14.646], [7.942, 6.066, 15.542]]}, "run_times": ["melt and quench of 2 cells with the learned potential PET-MAD, 64 runs (172 atoms): 2,562 to 6,478 s each on 4 vCPUs (AMD EPYC, Intel Xeon).", "r²SCAN relaxation, 127 runs (172 atoms): 106 to 929 s each on 16 vCPUs (AMD EPYC, Intel Xeon).", "HSE06 single point, 4 runs (172 atoms): 365 to 768 s each on 16 vCPUs (AMD EPYC, Intel Xeon)."]}